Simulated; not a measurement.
{"property": "formation energy and charge levels of a defect in a 2D semiconductor or insulator", "host": "monolayer SnSe (puckered)", "formula": "SnSe", "defect": "P on a site of Sn", "symbol": "P_Sn", "series": ["Atoms on a site of Sn, in monolayer SnSe, with what is put in changing", "Monolayers with P on the site of a cation, with the host changing"], "method": "Plane-wave PAW DFT in our DFT code, on a free-standing monolayer that repeats only in its plane, with no symmetry and no vibrations. r²SCAN+rVV10 made 70 rough relaxations in a cell of 48 sites at one k-point, from different sites, remade bonds, random moves and net spins, and from the lowest neutral shapes among 120 relaxations in a learned potential. The search had no starts from the learned potential PET-MAD. In 3,051 other cases its starts gave a neutral form over 0.1 eV (4% of a typical gap) below the other first starts' in 1.0%, and such a form of another defect in 2.4%. That test covered only neutral states. r²SCAN+rVV10 relaxed the lowest few at each charge in the main cell of 100 sites at Γ, and HSE06, which has no dispersion here, relaxed the lowest few of those, and each charge's shape at the next. r²SCAN+rVV10 also tried HSE06's lowest. rev-vdW-DF2 relaxed only r²SCAN+rVV10's lowest, or failing that HSE06's. Each of these three functionals has its own lattice, which is held. Forces were brought under 0.025 eV/Å. The charges from −2 to +2 were tried. The screened hybrid is a single point on HSE06's structure. It is r²SCAN with a share of exact exchange that follows the sheet's calculated screening, from 7% at short range to 100% at long range. Spin–orbit coupling is only in the values that name it, which are single points with any moment along the normal. Each listed charge's lowest state in the main cell was tested by our DFT code's search for lower electronic states. A charged cell is corrected to a lone defect by our own form of the dielectric-slab correction (after Komsa and others, Phys. Rev. X 4, 031044), with r²SCAN+rVV10's static polarisabilities and the far atoms' potentials.", "lab_check_and_known_error": "This kind missed its lab check for levels, sites and ionisation energies, and passed it for the type of doping. The levels were measured by tunnelling in Mo and W dichalcogenides on substrates, while these sheets are free, and are themselves uncertain by 0.1 to 0.35 eV. With spin–orbit shifts added, HSE06's one-electron levels missed 21 measured depths by 0.30 eV on average (14% of the gap, against a mark of 10%), mostly by being shallower, and ordered 87% of clearly different pairs rightly. Its charge transition levels missed 12 by 0.29 eV (15%), the screened hybrid's by 0.27 (14%), and both ordered only 55% rightly. HSE06 had the measured type of doping in 24 of 26 cases, and the site, shape or spin in 10 of 14, some of them measured on thicker crystals, and two hosts' ionisation energies missed by 3% on average. Before doubtful measurements were set aside those were 25 of 29, 10 of 15 and, for three hosts, 6%. No formation energy was checked against a measurement. In r²SCAN+rVV10, and mostly in Mo and W dichalcogenides, a cell about twice as large moved formation energies and levels by 0.02 eV on average (under 1% of the mean energy or gap), though a shallow carrier's can move by 0.2. In that functional VASP repeated 49 formation energies to 0.02 eV on average (0.7% of their mean size), and 99 levels to under 0.01 eV (0.3% of the gap). In 59 cases from across this kind, a search with three times the starts found an HSE06 state that was over 0.1 eV lower (4% of a typical gap) at 10 of 195 charges, by up to 0.85 eV, though at none in a Mo or W dichalcogenide.", "definitions": "A defect counts as named while its guests stay near their sites and no other atom leaves its own by most of a bond. Other defects of the same atoms, such as swaps, weren't searched in full. Charge transition levels are thermodynamic, between the lowest shapes and spins found at each charge, and include the weakly screened energy of charging a sheet in vacuum. Of the band gaps, only the screened hybrid's and G₀W₀'s have that energy too, so a level just beyond another method's edge (a negative depth) can be inside a free sheet's gap. The screened hybrid's depths can be a few tenths of an eV too large, as its gap is mostly wider than G₀W₀'s and lacks spin–orbit coupling. A substrate or a dielectric would narrow the gap, and make donors and acceptors shallower. A carrier spreads over the cell if its mean weight on the outer half of the atoms is over 60% of that on all. A charge that is only such a carrier isn't counted, and a method that doesn't hold a charge has no value for its levels. A defect that is positive at mid-gap acts as a donor, and one that is negative as an acceptor, while a neutral one may still be a deep trap. There two charges are given where a level lies within 0.1 eV, and a neutral defect's spread carrier counts as given up. The screening length is 2π times the in-plane polarisability. One-electron levels are Kohn–Sham eigenvalues above that method's valence band, aligned by the far atoms with no charge correction. They're among the ten bands on either side of the last filled one, less those that spread over the cell. Without spin or spin–orbit coupling each holds two electrons. HSE06's solid reservoirs have r²SCAN+rVV10's cells, which are scaled to its own minimum unless they hold layers, chains or molecules. In a limit that is rich in one of the host's elements, the monolayer sets the other's, and no further compound is considered. A method in which the monolayer is unstable against its elements has no such limits. Heights count from the bent sheet, and nearest atoms are in Å from the defect's middle, with z along the normal. Moments are Hirshfeld's. A small v is a vacancy.", "notes": ["P_Sn(-2) bends or strains the whole cell, so its energy depends on the cell's size.", "P_Sn(-2) fits the model of its charge poorly, so its correction is less sure.", "At the charge +2, r²SCAN+rVV10 didn't hold a further hole at the defect."], "host_values": {"lattice_constants_Å": {"HSE06": [4.196, 4.51], "r²SCAN+rVV10": [4.168, 4.492], "rev-vdW-DF2": [4.267, 4.393]}, "bonds_in_HSE06_Å": {"Sn–Se": [2.69, 2.82]}, "band_gap_eV": {"HSE06": 1.6, "screened hybrid": 2.19, "r²SCAN+rVV10": 1.39, "rev-vdW-DF2": 1.01, "r²SCAN+rVV10 with spin–orbit coupling": 1.3, "G₀W₀ from r²SCAN, on HSE06's structure": 2.22}, "valence_band_from_the_vacuum_eV": {"HSE06": -4.77, "screened hybrid": -5.08, "r²SCAN+rVV10": -4.65, "rev-vdW-DF2": -4.53, "r²SCAN+rVV10 with spin–orbit coupling": -4.64}, "static_screening_length_in_r²SCAN+rVV10_Å": 116.7, "carriers_trapped_by_the_perfect_sheet": {"about": "In the same cells and methods, the sheet with no defect was searched for a pair of holes or of electrons that traps itself, from joined atoms and broken bonds, and in HSE06 for a single carrier, from a few distortions. A positive depth means that they are lower trapped than in the band, and a negative one that the state is metastable. No barrier to trapping was calculated, and none of this was checked against a measurement.", "states": [{"carriers": "two electrons", "structure_in_HSE06": "Of the host's atoms, these have drawn together: Se–Sn from 3.37 to 2.87 Å, Se–Sn from 3.37 to 2.95 Å and Sn–Sn from 4.20 to 3.13 Å. Of the host's atoms, these have drawn apart: Se–Sn from 2.82 to 3.43 Å (×2). The sheet bends by 0.4 Å across the cell.", "transition": "(0/-2)", "below_the_conduction_band_eV": {"HSE06": -0.22, "screened hybrid": 0.1, "r²SCAN+rVV10": -0.31}}]}, "formation_energy_eV_per_formula_unit": {"HSE06": -0.79, "r²SCAN+rVV10": -0.65, "rev-vdW-DF2": -0.69}}, "formation_energy_when_neutral_eV": {"from black P and α-Sn": {"HSE06": 1.82, "r²SCAN+rVV10": 1.84, "rev-vdW-DF2": 1.83}, "on the two limits": "They are lower bounds, since a guest's own compounds with the host's elements may form first, which can raise them by several eV.", "Sn-rich, with P from black P": {"HSE06": 1.82, "r²SCAN+rVV10": 1.84, "rev-vdW-DF2": 1.83}, "Se-rich, with P from black P": {"HSE06": 1.03, "r²SCAN+rVV10": 1.19, "rev-vdW-DF2": 1.14}}, "charge_with_the_Fermi_level_at_mid_gap": {"HSE06": "+1 or -1", "screened hybrid": "+1 or -1", "r²SCAN+rVV10": "+1 or -1", "rev-vdW-DF2": "+1 or -1"}, "charges_stable_within_the_gap": {"HSE06": [1, -1], "screened hybrid": [1, -1]}, "charge_transition_levels": [{"transition": "(+1/0)", "from_the_vacuum_eV": {"HSE06": -3.77, "screened hybrid": -3.87, "r²SCAN+rVV10": -3.84, "rev-vdW-DF2": -3.87, "r²SCAN+rVV10 with spin–orbit coupling": -3.85}, "above_the_valence_band_eV": {"HSE06": 1.0, "screened hybrid": 1.21, "r²SCAN+rVV10": 0.81, "rev-vdW-DF2": 0.66, "r²SCAN+rVV10 with spin–orbit coupling": 0.79}, "below_the_conduction_band_eV": {"HSE06": 0.6, "screened hybrid": 0.98, "r²SCAN+rVV10": 0.58, "rev-vdW-DF2": 0.35, "r²SCAN+rVV10 with spin–orbit coupling": 0.51}, "notes_on_the_results": {"caution": ["In HSE06 the charge 0 is never the lowest (negative U)."]}}, {"transition": "(0/-1)", "from_the_vacuum_eV": {"HSE06": -4.16, "screened hybrid": -4.21, "r²SCAN+rVV10": -4.14, "rev-vdW-DF2": -4.07, "r²SCAN+rVV10 with spin–orbit coupling": -4.15}, "above_the_valence_band_eV": {"HSE06": 0.62, "screened hybrid": 0.88, "r²SCAN+rVV10": 0.51, "rev-vdW-DF2": 0.46, "r²SCAN+rVV10 with spin–orbit coupling": 0.49}, "below_the_conduction_band_eV": {"HSE06": 0.98, "screened hybrid": 1.31, "r²SCAN+rVV10": 0.87, "rev-vdW-DF2": 0.55, "r²SCAN+rVV10 with spin–orbit coupling": 0.81}, "notes_on_the_results": {"caution": ["In HSE06 the charge 0 is never the lowest (negative U)."]}}, {"transition": "(-1/-2)", "caution": "Some of these results are doubtful; see the notes after them.", "from_the_vacuum_eV": {"HSE06": -2.72, "screened hybrid": -2.8, "r²SCAN+rVV10": -2.82, "rev-vdW-DF2": -2.79, "r²SCAN+rVV10 with spin–orbit coupling": -2.82}, "above_the_valence_band_eV": {"HSE06": 2.06, "screened hybrid": 2.28, "r²SCAN+rVV10": 1.83, "rev-vdW-DF2": 1.75, "r²SCAN+rVV10 with spin–orbit coupling": 1.82}, "below_the_conduction_band_eV": {"HSE06": -0.46, "screened hybrid": -0.09, "r²SCAN+rVV10": -0.45, "rev-vdW-DF2": -0.74, "r²SCAN+rVV10 with spin–orbit coupling": -0.52}, "notes_on_the_results": {"caution": ["In HSE06 and the screened hybrid the perfect sheet's own level for trapped electrons is deeper than this one or within 0.2 eV of it, so in this step the defect holds them little better, if at all. At the charge -2 the carrier is lower when spread over the cell in HSE06, where a higher state that holds it is counted."]}}, {"transition": "(+1/-1)", "from_the_vacuum_eV": {"HSE06": -3.97, "screened hybrid": -4.04, "r²SCAN+rVV10": -3.99, "rev-vdW-DF2": -3.97, "r²SCAN+rVV10 with spin–orbit coupling": -4.0}, "above_the_valence_band_eV": {"HSE06": 0.81, "screened hybrid": 1.04, "r²SCAN+rVV10": 0.66, "rev-vdW-DF2": 0.56, "r²SCAN+rVV10 with spin–orbit coupling": 0.64}, "below_the_conduction_band_eV": {"HSE06": 0.79, "screened hybrid": 1.15, "r²SCAN+rVV10": 0.73, "rev-vdW-DF2": 0.45, "r²SCAN+rVV10 with spin–orbit coupling": 0.66}}], "agreement_of_the_methods": "HSE06, r²SCAN+rVV10 and rev-vdW-DF2 agree on the sign of the formation energy from the elements, and span 0.02 eV, or 1% of the largest. HSE06, screened hybrid, r²SCAN+rVV10 and rev-vdW-DF2 agree on its charge at mid-gap, though a level lies close to there. From the vacuum, the 4 functionals' (+1/0) levels span 0.10 eV, or 6% of HSE06's gap. From the vacuum, the 4 functionals' (0/-1) levels span 0.14 eV, or 9% of HSE06's gap. From the vacuum, the 4 functionals' (-1/-2) levels span 0.10 eV, or 6% of HSE06's gap. From the vacuum, the 4 functionals' (+1/-1) levels span 0.07 eV, or 4% of HSE06's gap.", "states": [{"charge": 1, "method": "HSE06", "net_spin_μB": 0, "structure": "One P lies 0.42 Å inwards and 0.25 Å sideways from a site of Sn, with 3 Se at 2.27 and 2.33 (×2) Å. Around a taken site of Sn, Se–Se has closed from 4.20 to 3.66 Å.", "Bader_charges_e": ["P +0.43"], "one_electron_levels_in_the_gap_eV": {"HSE06": [], "r²SCAN+rVV10 with spin–orbit coupling": []}, "charge_correction_eV": 0.43, "nearest_atoms": ["P 0.00 0.00 0.92", "Se 0.00 0.62 -1.26", "Se -1.83 -1.43 1.02", "Se 1.83 -1.44 1.01", "Se 2.08 2.90 1.20", "Se -2.09 2.90 1.20", "Sn -2.06 -2.06 -1.65", "Sn 2.07 -2.06 -1.65", "Sn 2.14 2.61 -1.45", "Sn -2.15 2.61 -1.45"]}, {"charge": 0, "method": "HSE06", "net_spin_μB": 1, "structure": "One P lies 0.36 Å inwards and 0.36 Å sideways from a site of Sn, with 2 Se at 2.25 and 2.29 Å. From it, that site's other neighbours are 1 Se at 3.29 Å. Of the host's atoms, these have drawn together: Se–Sn from 3.37 to 2.92 Å.", "largest_moments_μB": ["P 0.54", "Se 0.06", "Se 0.06", "Se 0.05"], "Bader_charges_e": ["P +0.29"], "one_electron_levels_in_the_gap_eV": {"HSE06": ["0.32: up, filled, 46% on Se, 27% on P, 26% on Sn", "1.46: down, empty, 39% on Sn, 32% on Se, 29% on P"], "r²SCAN+rVV10 with spin–orbit coupling": ["0.39: filled", "1.16: empty"]}, "nearest_atoms": ["P 0.00 0.00 1.10", "Se 0.24 0.49 -1.08", "Se -1.69 -1.54 1.10", "Se 2.59 -2.02 1.32", "Se 2.41 2.74 1.35", "Se -1.80 2.83 1.27", "Sn -1.75 -2.15 -1.58", "Sn -3.92 0.31 1.38", "Sn -1.84 2.52 -1.39", "Sn 2.51 -2.17 -1.33", "Sn 2.46 2.38 -1.28"], "next_states_found": [{"higher_by_eV": {"HSE06": 0.35}, "net_spin_μB": 1, "structure": "One P lies 0.41 Å inwards and 0.27 Å sideways from a site of Sn, with 3 Se at 2.27 and 2.33 (×2) Å. Around a taken site of Sn, Se–Se has closed from 4.20 to 3.66 Å."}]}, {"charge": -1, "method": "HSE06", "net_spin_μB": 0, "structure": "One P lies 1.06 Å inwards and 0.33 Å sideways from a site of Sn, with 2 Se at 2.29 Å and 1 Sn at 2.69 Å. From it, that site's other neighbours are 1 Se at 3.39 Å. Of the host's atoms, these have drawn together: Se–Sn from 3.37 to 2.76 Å and Se–Sn from 3.37 to 2.90 Å (×2). Of the host's atoms, these have drawn apart: Se–Sn from 2.82 to 3.51 Å. The sheet bends by 0.4 Å across the cell.", "Bader_charges_e": ["P +0.01"], "one_electron_levels_in_the_gap_eV": {"HSE06": [], "r²SCAN+rVV10 with spin–orbit coupling": ["0.10 (×2): filled"]}, "charge_correction_eV": 0.44, "nearest_atoms": ["P 0.00 0.00 0.24", "Se -0.22 0.96 -1.83", "Se -1.92 -1.20 0.65", "Sn 1.71 -1.71 -0.94", "Se 1.98 2.93 1.06", "Se 2.34 -1.99 1.68", "Se -2.17 3.00 0.90", "Sn -2.17 -2.11 -1.86", "Sn 2.10 2.63 -1.59", "Se -0.12 -3.85 -1.22", "Sn -4.15 0.60 1.09"], "next_states_found": [{"higher_by_eV": {"HSE06": 0.05}, "net_spin_μB": 0, "structure": "One P lies 1.04 Å inwards and 0.59 Å sideways from a site of Sn, with 2 Se at 2.29 and 2.33 Å and 1 Sn at 2.67 Å. From it, that site's other neighbours are 1 Se at 3.73 Å. Of the host's atoms, these have drawn together: Se–Sn from 3.37 to 2.82 Å, Se–Sn from 3.37 to 2.87 Å and Se–Sn from 3.37 to 2.93 Å. Of the host's atoms, these have drawn apart: Se–Sn from 2.82 to 3.34 Å. The sheet bends by 0.3 Å across the cell."}, {"higher_by_eV": {"HSE06": 0.14}, "net_spin_μB": 0, "structure": "One P lies 0.07 Å inwards and 0.89 Å sideways from a site of Sn, with 2 Se at 2.29 and 2.31 Å and 1 Sn at 2.63 Å. From it, that site's other neighbours are 1 Se at 3.67 Å. Of the host's atoms, these have drawn together: Se–Sn from 3.37 to 2.83 Å and Se–Sn from 3.37 to 2.96 Å. Of the host's atoms, these have drawn apart: Se–Sn from 2.82 to 4.05 Å. The sheet bends by 0.3 Å across the cell."}]}, {"charge": -2, "method": "HSE06", "net_spin_μB": 1, "structure": "One Sn lies 0.36 Å outwards and 1.15 Å sideways from a site of Sn, with 1 P at 2.64 Å and 2 Se at 2.74 and 2.81 Å. From it, that site's other neighbours are 1 Se at 4.12 Å. One P lies 0.05 Å outwards and 0.54 Å sideways from a site of Sn, with 1 Se at 2.24 Å and 1 Sn at 2.64 Å. From it, that site's other neighbours are 2 Se at 3.34 and 3.70 Å. Those two sites are 4.19 Å apart, in one plane of atoms. Of the host's atoms, these have drawn together: Se–Sn from 3.37 to 2.81 Å and Se–Sn from 3.37 to 2.95 Å. The sheet bends by 0.5 Å across the cell.", "largest_moments_μB": ["P 0.65"], "Bader_charges_e": ["Sn +0.79", "P -0.16"], "one_electron_levels_in_the_gap_eV": {"HSE06": ["0.19: up, filled, 43% on Se, 32% on P, 24% on Sn", "0.06: down, filled, 44% on Se, 40% on Sn, 16% on P"], "r²SCAN+rVV10 with spin–orbit coupling": ["0.00: filled", "0.07: filled", "0.23: filled"]}, "charge_correction_eV": 1.75, "nearest_atoms": ["Sn -1.30 -0.11 2.21", "P 1.30 0.11 1.89", "Se 1.59 0.20 -0.33", "Se -2.24 0.15 -0.35", "Se -0.44 -2.72 1.63", "Se -4.67 -2.40 1.57", "Se -0.42 2.83 1.50", "Se 3.99 -2.41 1.55", "Se -4.55 2.58 1.69", "Se 3.86 2.59 1.65", "Sn -4.36 1.94 -0.88", "Sn 3.76 2.02 -0.93", "Sn -0.39 2.05 -1.07", "Sn -0.38 -2.54 -1.01", "Sn -4.54 -2.47 -1.08", "Sn 3.84 -2.48 -1.09", "Sn -6.58 -0.43 1.78", "Sn 5.88 -0.42 1.77"], "next_states_found": [{"higher_by_eV": {"HSE06": 0.13}, "net_spin_μB": 1, "structure": "One P lies 0.40 Å outwards and 1.13 Å sideways from a site of Sn, with 1 Se at 2.26 Å and 1 Sn at 2.56 Å. From it, that site's other neighbours are 2 Se at 2.91 and 3.79 Å. Of the host's atoms, these have drawn together: Se–Sn from 3.37 to 2.81 Å, Se–Sn from 3.37 to 2.93 Å, Se–Sn from 3.37 to 2.95 Å and Se–Sn from 3.37 to 2.97 Å. Of the host's atoms, these have drawn apart: Se–Sn from 2.82 to 3.28 Å and Se–Sn from 2.82 to 4.08 Å. The sheet bends by 0.4 Å across the cell."}]}], "lowest_neutral_shapes_of_the_search": [{"method": "r²SCAN+rVV10, roughly, in the small cell", "above_the_lowest_eV": 0.0, "net_spin_μB": 1, "structure": "One P lies 0.38 Å inwards and 0.35 Å sideways from a site of Sn, with 2 Se at 2.26 and 2.30 Å. From it, that site's other neighbours are 1 Se at 3.25 Å. Of the host's atoms, these have drawn together: Se–Sn from 3.36 to 2.92 Å."}, {"method": "r²SCAN+rVV10, roughly, in the small cell", "above_the_lowest_eV": 0.21, "net_spin_μB": 1, "structure": "One P lies 1.07 Å inwards and 0.53 Å sideways from a site of Sn, with 2 Se at 2.24 and 2.32 Å and 1 Sn at 2.83 Å. From it, that site's other neighbours are 1 Se at 3.57 Å. Of the host's atoms, these have drawn together: Se–Sn from 3.36 to 2.91 Å and Se–Sn from 3.36 to 2.92 Å. Of the host's atoms, these have drawn apart: Se–Sn from 2.81 to 3.36 Å. The sheet bends by 0.2 Å across the cell."}, {"method": "r²SCAN+rVV10, roughly, in the small cell", "above_the_lowest_eV": 0.24, "net_spin_μB": 1, "structure": "One P lies 0.36 Å sideways from a site of Sn, with 2 Se at 2.30 Å. From it, that site's other neighbours are 1 Se at 3.03 Å. Around a taken site of Sn, Se–Se has closed from 4.17 to 3.65 Å."}, {"method": "r²SCAN+rVV10, roughly, in the small cell", "above_the_lowest_eV": 0.28, "net_spin_μB": 1, "structure": "One P lies 0.35 Å inwards and 0.86 Å sideways from a site of Sn, with 2 Se at 2.24 and 2.31 Å. From it, that site's other neighbours are 2 Se at 3.25 and 3.81 Å. Of the host's atoms, these have drawn together: Se–Sn from 3.36 to 2.89 Å and Se–Sn from 3.36 to 2.93 Å. Of the host's atoms, these have drawn apart: Se–Sn from 2.81 to 3.38 Å."}], "run_times": ["r²SCAN+rVV10 single point in our DFT code (48 atoms): 23 s on 4 vCPUs (AMD EPYC).", "r²SCAN+rVV10 rough relaxations of the search, up to eight in turn, in our DFT code, 16 runs (48 atoms): 182 to 2,589 s each on 4 vCPUs (AMD EPYC 9755).", "relaxations with a learned potential, and not DFT (48 atoms): 4 s on one shared H100.", "r²SCAN+rVV10 single point in our DFT code, 6 runs (100 atoms): 43 to 240 s each on 16 vCPUs (AMD EPYC, AMD EPYC 9755).", "r²SCAN+rVV10 relaxation in our DFT code, 12 runs (100 atoms): 188 to 593 s each on 16 vCPUs (AMD EPYC 9755, Intel Xeon 6975P-C).", "HSE06 single point in our DFT code (100 atoms): 12 s on one H200.", "HSE06 relaxation in our DFT code, 15 runs (100 atoms): 14 to 34 s each on one H100.", "HSE06 search for a lower electronic state in our DFT code, 5 runs (100 atoms): 33 to 41 s each on one H100.", "r²SCAN+rVV10 search for a lower electronic state in our DFT code, 6 runs (100 atoms): 246 to 442 s each on 16 vCPUs (AMD EPYC 9755).", "screened hybrid single point in our DFT code (100 atoms): 36 s on one H200.", "screened hybrid single point with a search for a lower electronic state in our DFT code, 4 runs (100 atoms): 45 to 124 s each on one H100.", "rev-vdW-DF2 single point in our DFT code (100 atoms): 33 s on 16 vCPUs (AMD EPYC).", "rev-vdW-DF2 relaxation with a search for a lower electronic state in our DFT code, 4 runs (100 atoms): 152 to 422 s each on 16 vCPUs (AMD EPYC 9755).", "r²SCAN+rVV10 spin–orbit single point in our DFT code (100 atoms): 15 s on one H200.", "r²SCAN+rVV10 spin–orbit single point with a search for a lower electronic state in our DFT code, 4 runs (100 atoms): 13 to 40 s each on one H100."]}